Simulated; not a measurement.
{"formula": "Zr3NiRhIrAl3", "space_group": "P-6", "property": "Mössbauer parameters", "of": {"nucleus": "193Ir"}, "method": {"name": "r²SCAN", "program": "dft", "known_error": "These runs use's own PAW data, which differ from the ground state's."}, "notes": ["Spin–orbit coupling is left out, which can move the gradients at and beside Ir. In our tests it moved some heavy elements' by next to nothing, and Bi's in Bi₂Se₃ by over half."], "structure": {"cell": {"a": 7.099, "c": 3.458}, "sites": [["Zr", "3j", 0.4053, 0.0001, 0], ["Ni", "1a", 0, 0, 0], ["Rh", "1d", "1/3", "2/3", 0.5], ["Ir", "1f", "2/3", "1/3", 0.5], ["Al", "3k", -0.0001, 0.7544, 0.5]], "relaxed_in": "r²SCAN", "starting_structure": "a calculated one from the Open Quantum Materials Database"}, "values": {"sites": {"Ir": {"isomer_shift_mm_per_s": 1.98, "quadrupole_splitting_mm_per_s": 6.97, "Vzz_1e21_V_per_m2": 45.2, "asymmetry": 0, "Vzz_axis": "along c"}}}, "ground_state": {"method": "r²SCAN", "program": "dft", "energy_above_hull_meV_per_atom": 9, "magnetic_order": "none"}, "notes_on_the_results": {"notes": ["The parameters are for atoms at rest. Velocities are for the γ ray of 73 keV. The splitting has the sign of eQVzz, for the ground level's tabulated quadrupole moment Q of +751 mb (Stone, IAEA, INDC(NDS)-0833, 2021).", "By Löwdin's projections in the DFT code, Ir's d orbitals hold 8.01 electrons, and dxy + dx²−y² − (dxz + dyz)/2 − dz² is +0.01, with z along the axis of Vzz. These counts move charge from anions to cations, so they compare only between sites with like neighbours, and to about 0.03 electron. A positive imbalance makes Vzz more positive, but uneven p orbitals, which aren't counted, often outweigh it.", "The isomer shift is against Ir metal, from the density at the nucleus by a straight line that is fitted to the measured shifts of 7 sites. So few sites make the known error itself unsure, and five of them are complex ions, which we calculated in salts of our own choice."]}, "run_times": {"this_property": ["r²SCAN single point with electric field gradients (9 atoms, 3,456 k-points): 78 s on 4 vCPUs (Intel Xeon).", "r²SCAN single point with electric field gradients on a coarser k-mesh as a check (9 atoms, 1,458 k-points): 54 s on 4 vCPUs (Intel Xeon).", "r²SCAN single point (9 atoms, 686 k-points): 37 s on 4 vCPUs (AMD EPYC).", "Together these used 11 vCPU-minutes."]}}